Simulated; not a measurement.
{"material": "amorphous SiO₂/largely crystalline HfO₂ with an oxide layer of 50% Al and 50% Ho, at 10.9×10¹⁴ cations/cm²", "family": "thinner and thicker dipole layers between amorphous silica and largely crystalline hafnia", "design": {"dopant": "Al", "codopant": "Ho", "share": 50, "cations": 12}, "added_cations_1e14_per_cm2": {"Al": 5.44, "Ho": 5.44}, "method": "Learned potentials made this structure. NEP89 quenched the two films, and PET-MAD relaxed them, and then, with every mass set to 25 u, melted the middle of the stack at 5000 K, held it at 3200 K for 4.5 ps, cooled it to 1400 K in 9 ps and then to 100 K, and relaxed it. r²SCAN in our DFT code at 500 eV (PAW, Γ point, dipole correction) then relaxed it for up to 12 steps, towards 0.12 eV/Å. Atoms tagged 0 stayed where the potentials put them, and those tagged 2 moved as one body. The undoped stacks' and crystalline oxides' values were calculated beforehand in our DFT code, with the same PAW files. A threshold shift is the vacuum step of a blank, which is the same stack with a layer of HfO₂, less this stack's. The learned potential is poor for open 4f shells, so it melted Y in place of Ho, and only the DFT relaxation tells the two apart. There Ho is trivalent, with its 4f electrons held in the core, so their levels are left out of the gap. The blank's layer has as many cations as this one. What HSE06 adds to the blank is taken from a blank with eight. No cell was tested for whether bonds still join the silica to the hafnia.", "check_against_measurements": "At this dose the method failed its check. With La, Al and Y, mean shifts from the blank were 0.37 V off, where predicting no shift gives 0.29, though the three came out in the measured order. From the stack with no layer, which wasn't the check's zero, they were 0.20 V off. The measured values were interpolated or scaled from other doses, and the other elements and quantities are unchecked at this one. Measured with Al alone, in other stacks: +40 mV for each 10¹⁴/cm² (Suarez-Segovia et al., IEEE Electron Device Letters), and +0.12 V for 0.56 nm of its oxide (Zheng et al., IEEE Transactions on Electron Devices, 2022). No measured shift was compared for Ho.", "limits": "There is no silicon channel, gate metal or fixed charge, and the layer was put at the interface by hand. The potentials have no explicit long-range electrostatics. PET-MAD's energies favour large dipoles more than r²SCAN's do, so it probably exaggerates differences between layers. The slab's free faces can set its gap. The melt's height is fixed by an assumed volume for each oxide, which the added thickness mostly repeats.", "note": "This is one small glass. Its step scatters from glass to glass by 0.6 to 1.2 V, depending on the layer, so only the mean of many is a prediction. A state's shares are as our DFT code divides it among the atoms, and another division would give other shares.", "caution": "Some of these results are doubtful; see the notes after them.", "zero_of_the_shifts": "The blank only adds HfO₂ to HfO₂, which should shift nothing, yet its vacuum step lies 0.41 ± 0.05 V from that of the stack with no layer, for an unknown cause. So the zero of these shifts is unsure by about that much, and those from the blank were mostly more negative than the measured ones. This layer's mean shift is negative from the blank and positive from the stack with no layer, so the calculation doesn't show which way it moves a threshold.", "threshold_shift_of_all_cells_V": {"mean": -0.282, "standard_error": 0.087, "cells": 128, "mean_from_the_stack_with_no_layer": 0.128}, "r2SCAN": {"vacuum_step_hafnia_less_silica_eV": -1.26, "slab_gap_eV": 4.061, "highest_filled_state_shares": {"Si": 0.0, "O": 0.96, "Hf": 0.04, "Al": 0.0, "Ho": 0.0}, "lowest_empty_state_shares": {"Si": 0.0, "O": 0.47, "Hf": 0.48, "Al": 0.01, "Ho": 0.03}, "threshold_shift_V": -0.105, "largest_force_left_eV_per_angstrom": 0.086, "dopants": {"Al": {"effective_coordination_number": 4.26, "oxygen_bond_angstrom": 1.788, "share_of_its_oxygens_on_Si": 0.41, "share_of_its_oxygens_on_Hf": 0.41}, "Ho": {"effective_coordination_number": 5.37, "oxygen_bond_angstrom": 2.265, "share_of_its_oxygens_on_Si": 0.32, "share_of_its_oxygens_on_Hf": 0.52}}, "Si_O_Si_bridges": 40, "oxygens_on_one_Si": 16, "O_O_bonds": 0}, "structure_from_the_learned_potentials": {"cell_angstrom": [10.5, 10.5, 30.0], "elements": "Si O O O O Si Si O O O Si O Si O O Si Si O Si Si O O O O O O O Si O O Si O O O O O O O Si O Si Si O O Si O Si O O O O Si O O O O Si O O O Si O O Si O O Si O O Si Si Si O O O O Hf O O Hf Hf O O O O O Hf O O O O O Hf O O O Hf O O O O O O Hf O O Hf Hf Hf O O O O O Hf O O Hf Hf Hf O O Hf O O Hf O O O O Hf Hf O O Hf O Hf O Hf Hf O Hf Hf O Al Al Ho O O O O Ho O Al O O Al O Ho O O Ho Ho O Al O O Ho O O O Al O O", "tags": "111110100100100011010101010011010011110010011010100100100001111001011011112111211211121112121122212211112122121221111112222221212122112222122222111111111111111111111111111111", "positions_angstrom": [[10.424, 4.317, 15.484], [8.271, 6.475, 13.262], [4.031, 8.357, 11.696], [0.727, 1.454, 12.261], [7.71, 4.333, 12.233], [1.683, 9.349, 5.89], [9.142, 6.911, 9.533], [3.358, 4.165, 8.486], [4.925, 0.256, 5.648], [8.537, 8.257, 10.098], [9.61, 0.079, 6.074], [5.833, 0.377, 8.114], [5.028, 1.911, 10.858], [0.012, 7.313, 8.766], [5.95, 8.423, 5.318], [5.747, 9.278, 8.384], [7.879, 1.664, 9.844], [2.557, 4.303, 12.307], [7.364, 8.308, 6.162], [8.091, 2.614, 15.493], [2.105, 6.207, 7.733], [10.473, 4.818, 12.587], [8.967, 1.576, 5.896], [9.519, 10.084, 11.788], [4.511, 8.769, 7.439], [5.576, 8.513, 9.767], [7.072, 8.589, 7.746], [4.584, 9.181, 5.845], [7.655, 0.078, 10.019], [5.154, 0.325, 11.131], [1.116, 0.447, 8.195], [5.002, 2.724, 12.288], [8.209, 4.13, 6.586], [3.106, 8.949, 5.167], [1.228, 10.179, 14.154], [1.689, 6.763, 12.818], [6.506, 2.396, 10.304], [8.301, 1.192, 16.214], [8.014, 2.541, 6.818], [8.266, 6.064, 8.487], [1.899, 0.808, 13.175], [0.682, 6.831, 7.362], [0.907, 7.991, 6.283], [2.895, 0.097, 12.179], [8.136, 9.441, 11.07], [1.533, 2.036, 8.18], [10.389, 0.801, 11.04], [8.243, 2.182, 8.39], [1.553, 5.414, 10.271], [2.145, 10.183, 7.202], [6.48, 2.259, 6.411], [4.343, 9.882, 12.171], [10.131, 0.107, 7.632], [10.202, 5.732, 6.706], [7.556, 3.826, 16.469], [7.892, 6.78, 5.993], [8.597, 5.654, 6.937], [3.987, 2.076, 7.22], [8.492, 9.428, 5.755], [9.263, 5.956, 10.797], [1.449, 5.398, 11.957], [3.839, 6.48, 9.675], [9.277, 1.931, 10.66], [5.31, 1.259, 6.852], [0.48, 10.253, 5.196], [3.758, 2.092, 9.845], [3.064, 2.584, 8.418], [0.832, 0.225, 9.823], [7.128, 9.038, 12.205], [2.675, 5.5, 9.053], [4.795, 7.367, 10.635], [8.984, 5.339, 12.237], [1.613, 5.0, 19.19], [4.276, 7.14, 20.081], [1.964, 9.27, 23.019], [8.4, 9.387, 17.744], [9.315, 1.104, 20.625], [10.259, 8.152, 15.058], [8.962, 9.27, 23.018], [1.951, 10.326, 20.281], [4.198, 9.51, 17.579], [3.714, 8.943, 24.832], [3.799, 9.87, 21.101], [0.216, 10.342, 21.303], [9.449, 5.596, 15.409], [1.959, 1.297, 22.818], [2.16, 6.387, 20.641], [7.765, 6.901, 16.477], [0.18, 5.559, 21.15], [5.463, 4.018, 23.018], [7.261, 0.256, 21.119], [8.964, 4.021, 23.021], [5.355, 8.486, 20.953], [10.375, 2.689, 20.57], [3.712, 1.251, 24.772], [0.212, 6.503, 24.783], [3.714, 10.382, 23.301], [7.064, 5.193, 21.153], [7.213, 6.502, 24.777], [1.964, 4.021, 23.016], [2.497, 1.69, 19.86], [3.683, 5.036, 21.166], [7.221, 2.292, 14.188], [6.277, 1.051, 19.581], [0.216, 3.692, 24.831], [9.026, 4.649, 19.376], [5.462, 7.797, 24.408], [0.212, 10.384, 23.302], [8.615, 5.272, 17.479], [7.212, 3.692, 24.833], [9.169, 7.063, 18.736], [0.212, 8.945, 24.831], [8.96, 1.298, 22.821], [5.454, 2.927, 19.792], [5.337, 5.041, 19.94], [0.016, 4.308, 17.165], [8.041, 1.46, 18.888], [8.656, 6.268, 20.633], [7.177, 7.987, 18.26], [8.962, 7.798, 24.408], [8.964, 6.549, 22.824], [3.714, 6.501, 24.78], [5.462, 2.546, 24.407], [5.46, 1.297, 22.821], [0.212, 1.251, 24.774], [3.651, 2.632, 18.652], [7.211, 8.943, 24.832], [2.538, 2.831, 17.032], [5.46, 6.545, 22.824], [7.228, 7.787, 20.406], [8.963, 2.546, 24.407], [1.962, 7.799, 24.412], [0.03, 0.017, 16.543], [4.739, 1.007, 17.983], [0.213, 5.136, 23.309], [5.464, 9.268, 23.016], [3.714, 5.135, 23.307], [7.214, 1.25, 24.779], [2.204, 5.086, 17.077], [7.213, 5.133, 23.306], [1.962, 6.549, 22.827], [1.963, 2.546, 24.404], [7.214, 10.384, 23.305], [3.713, 3.692, 24.832], [9.115, 0.5, 17.652], [8.729, 7.257, 14.924], [9.504, 10.22, 14.583], [1.595, 7.007, 16.921], [2.545, 1.848, 14.23], [5.372, 7.933, 17.191], [5.786, 6.402, 11.443], [3.466, 3.879, 14.032], [1.448, 8.118, 19.988], [6.399, 8.859, 13.787], [1.456, 4.515, 15.111], [5.864, 7.233, 14.217], [0.158, 4.22, 19.883], [5.778, 9.509, 19.19], [0.282, 8.546, 17.97], [10.293, 0.221, 19.019], [4.066, 4.675, 18.312], [1.862, 7.847, 14.662], [5.647, 5.993, 16.071], [9.648, 2.981, 14.981], [6.495, 3.344, 13.026], [7.856, 8.899, 14.742], [5.736, 4.682, 13.952], [1.976, 0.818, 16.144], [5.013, 9.887, 13.633], [3.622, 5.523, 15.692], [2.37, 9.858, 18.317], [6.428, 6.079, 13.002], [3.274, 9.554, 15.883], [6.673, 5.796, 18.463]]}, "structure_after_r2SCAN": {"cell_angstrom": [10.5, 10.5, 30.0], "elements": "Si O O O O Si Si O O O Si O Si O O Si Si O Si Si O O O O O O O Si O O Si O O O O O O O Si O Si Si O O Si O Si O O O O Si O O O O Si O O O Si O O Si O O Si O O Si Si Si O O O O Hf O O Hf Hf O O O O O Hf O O O O O Hf O O O Hf O O O O O O Hf O O Hf Hf Hf O O O O O Hf O O Hf Hf Hf O O Hf O O Hf O O O O Hf Hf O O Hf O Hf O Hf Hf O Hf Hf O Al Al Ho O O O O Ho O Al O O Al O Ho O O Ho Ho O Al O O Ho O O O Al O O", "tags": "111110100100100011010101010011010011110010011010100100100001111001011011112111211211121112121122212211112122121221111112222221212122112222122222111111111111111111111111111111", "positions_angstrom": [[10.542, 3.947, 15.28], [8.346, 6.215, 13.161], [4.194, 8.174, 11.753], [0.818, 1.296, 12.237], [7.83, 4.076, 12.065], [1.683, 9.349, 5.89], [9.181, 6.835, 9.543], [3.358, 4.165, 8.486], [4.925, 0.256, 5.648], [8.548, 8.134, 10.159], [9.61, 0.079, 6.074], [5.833, 0.377, 8.114], [5.043, 1.764, 10.812], [0.012, 7.313, 8.766], [5.95, 8.423, 5.318], [5.747, 9.278, 8.384], [7.932, 1.593, 9.827], [2.672, 4.169, 12.208], [7.364, 8.308, 6.162], [8.199, 2.253, 15.271], [2.105, 6.207, 7.733], [10.558, 4.579, 12.496], [8.967, 1.576, 5.896], [9.557, 9.995, 11.78], [4.511, 8.769, 7.439], [5.601, 8.457, 9.74], [7.072, 8.589, 7.746], [4.584, 9.181, 5.845], [7.733, -0.005, 9.967], [5.195, 0.18, 11.064], [1.116, 0.447, 8.195], [5.017, 2.529, 12.261], [8.209, 4.13, 6.586], [3.106, 8.949, 5.167], [1.311, 9.879, 14.019], [1.711, 6.584, 12.758], [6.546, 2.274, 10.338], [8.419, 0.821, 15.986], [8.014, 2.541, 6.818], [8.266, 6.064, 8.487], [1.972, 0.549, 13.089], [0.682, 6.831, 7.362], [0.907, 7.991, 6.283], [2.973, -0.123, 12.075], [8.171, 9.371, 11.052], [1.533, 2.036, 8.18], [10.429, 0.709, 11.028], [8.243, 2.182, 8.39], [1.559, 5.329, 10.239], [2.145, 10.183, 7.202], [6.48, 2.259, 6.411], [4.454, 9.728, 12.158], [10.131, 0.107, 7.632], [10.202, 5.732, 6.706], [7.654, 3.451, 16.251], [7.892, 6.78, 5.993], [8.597, 5.654, 6.937], [3.987, 2.076, 7.22], [8.492, 9.428, 5.755], [9.377, 5.804, 10.732], [1.515, 5.222, 11.906], [3.848, 6.45, 9.674], [9.33, 1.846, 10.647], [5.31, 1.259, 6.852], [0.48, 10.253, 5.196], [3.784, 2.025, 9.815], [3.064, 2.584, 8.418], [0.866, 0.157, 9.805], [7.157, 8.984, 12.178], [2.675, 5.5, 9.053], [4.894, 7.261, 10.593], [9.074, 5.1, 12.125], [1.729, 4.55, 18.984], [4.38, 6.704, 19.872], [2.09, 8.805, 22.806], [8.508, 8.983, 17.521], [9.432, 0.644, 20.415], [10.361, 7.854, 15.057], [9.089, 8.805, 22.804], [2.054, 9.85, 20.081], [4.297, 9.08, 17.396], [3.84, 8.479, 24.618], [3.906, 9.395, 20.901], [0.332, 9.889, 21.1], [9.598, 5.256, 15.241], [2.086, 0.832, 22.604], [2.273, 5.935, 20.431], [7.868, 6.508, 16.292], [0.304, 5.089, 20.945], [5.589, 3.553, 22.804], [7.387, -0.173, 20.903], [9.09, 3.557, 22.808], [5.468, 8.027, 20.754], [10.491, 2.227, 20.329], [3.839, 0.786, 24.558], [0.338, 6.038, 24.569], [3.841, 9.918, 23.088], [7.204, 4.739, 20.943], [7.34, 6.037, 24.564], [2.091, 3.556, 22.803], [2.632, 1.201, 19.643], [3.813, 4.595, 20.961], [7.318, 1.983, 13.961], [6.4, 0.614, 19.373], [0.342, 3.227, 24.617], [9.15, 4.23, 19.165], [5.589, 7.332, 24.194], [0.338, 9.92, 23.089], [8.731, 4.868, 17.279], [7.338, 3.227, 24.619], [9.285, 6.658, 18.535], [0.339, 8.48, 24.617], [9.087, 0.833, 22.607], [5.593, 2.487, 19.59], [5.466, 4.593, 19.727], [0.115, 3.882, 16.958], [8.158, 1.036, 18.677], [8.779, 5.831, 20.428], [7.295, 7.583, 18.068], [9.089, 7.333, 24.195], [9.091, 6.084, 22.61], [3.841, 6.036, 24.566], [5.589, 2.081, 24.194], [5.587, 0.832, 22.608], [0.339, 0.786, 24.56], [3.778, 2.198, 18.477], [7.338, 8.478, 24.618], [2.648, 2.419, 16.884], [5.587, 6.08, 22.61], [7.338, 7.343, 20.212], [9.09, 2.081, 24.193], [2.088, 7.334, 24.198], [0.15, -0.302, 16.377], [4.844, 0.571, 17.774], [0.34, 4.672, 23.095], [5.59, 8.803, 22.802], [3.84, 4.67, 23.093], [7.34, 0.786, 24.565], [2.331, 4.663, 16.894], [7.34, 4.669, 23.092], [2.088, 6.084, 22.613], [2.09, 2.082, 24.19], [7.341, 9.92, 23.091], [3.839, 3.228, 24.618], [9.219, 0.1, 17.455], [8.847, 6.938, 14.816], [9.602, 9.892, 14.457], [1.734, 6.602, 16.742], [2.658, 1.537, 14.162], [5.487, 7.53, 16.99], [5.926, 6.248, 11.289], [3.584, 3.544, 13.882], [1.548, 7.661, 19.779], [6.466, 8.648, 13.747], [1.582, 4.12, 14.934], [5.907, 7.006, 14.089], [0.273, 3.767, 19.667], [5.893, 9.078, 18.997], [0.369, 8.133, 17.759], [10.387, -0.267, 18.828], [4.186, 4.24, 18.142], [1.951, 7.572, 14.605], [5.779, 5.626, 15.868], [9.746, 2.633, 14.755], [6.603, 3.11, 12.862], [7.97, 8.568, 14.631], [5.881, 4.455, 13.8], [2.103, 0.435, 16.022], [5.127, 9.767, 13.618], [3.773, 5.069, 15.553], [2.459, 9.403, 18.11], [6.504, 5.884, 12.867], [3.359, 9.14, 15.703], [6.789, 5.382, 18.25]]}, "notes_on_the_results": {"known_limit": "Where our DFT code holds a lanthanide's 4f shell in the core, it uses pslibrary's PAW files with an added f projector. That projector was set by agreement with VASP, so a repeat in VASP isn't wholly independent. "}, "run_times": ["melt and quench of 2 cells with the learned potential PET-MAD, 64 runs (174 atoms): 2,247 to 5,195 s each on 4 vCPUs (AMD EPYC, Intel Xeon).", "r²SCAN relaxation in our DFT code, 128 runs (174 atoms): 154 to 872 s each on 16 vCPUs (AMD EPYC, Intel Xeon).", "HSE06 single point in our DFT code, 4 runs (174 atoms): 819 to 1,365 s each on 16 vCPUs (AMD EPYC, Intel Xeon)."]}